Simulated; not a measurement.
{"formula": "La2RhAu", "space_group": "Amm2", "property": "surface energy and work function", "of": {"face": "(0 0 1)", "terminations": ["La, with Rh at 0.30 Å beneath it as cut", "La, with Au at 0.78 Å beneath it as cut"]}, "method": {"name": "r²SCAN on a slab", "program": "dft", "known_error": "In our r²SCAN tests, work functions were 0.2 eV too low on average and up to 0.7 (37 faces of 16 crystals), and five elements' mean surface energies within 21% of measurement; compounds' are untested."}, "notes": ["The surface stress is rough: in our test on one face of a metal, it went from 0.8 to 1.9 N/m with the mesh and the thickness.", "The cut breaks 21.0 La–La (3.87 Å), 5.3 La–Au (3.10 Å) and 5.3 La–Rh (2.62 Å) bonds per nm², for the two new faces together.", "The slab's two sides differ, so its energy and stress are their means, and any pair of numbers is in the order of the terminations.", "The slab is bare and stoichiometric. A learned potential (PET-OMat) chose its cut and starting positions, from which r²SCAN relaxed it, with its middle held. A reconstruction may have been missed, and no other thickness was tried.", "The values leave out spin–orbit coupling."], "structure": {"cell": {"a": 4.601, "b": 4.133, "c": 10.831}, "sites": [["La", "2a", 0, 0, 0], ["La", "2b", 0.5, 0, 0.2857], ["Rh", "2a", 0, 0, 0.7584], ["Au", "2b", 0.5, 0, 0.5718]], "relaxed_in": "r²SCAN", "starting_structure": "a calculated one from the Alexandria database", "slab": {"atoms": 12, "thickness_A": 16.2, "surface_cell": {"a": 4.13, "b": 4.6, "gamma": 90.0}}}, "values": {"mean_surface_energy_J_per_m2": 0.87, "work_function_eV": [2.49, 2.53], "mean_tensile_surface_stress_averaged_over_directions_N_per_m": 1.9, "outer_atoms_move_out_from_slab_middle_A": [{"La": 0.03}, {"La": -0.26}]}, "ground_state": {"method": "r²SCAN", "program": "dft", "energy_above_hull_meV_per_atom": 15, "magnetic_order": "none"}, "notes_on_the_results": {"notes": ["Another cut of this face gives 0.83 J/m², as the mean of its two sides.", "The remaining notes are on the crystal's structure and ground state.", "Another structure of this formula, one from Alexandria in space group P2_1/m, lies 10 meV per atom below the crystal."]}, "run_times": {"this_property": ["The learned potential PET-OMat, first guess at the structure, which DFT may not use (4 atoms): 19 s on 4 vCPUs (AMD EPYC).", "The learned potential PET-OMat, screening and relaxations of candidate slabs, 3 runs (at most 112 atoms): from 33 s (1 face) to 1.9 min (13 faces) on 16 vCPUs, summing to 3.1 min.", "r²SCAN relaxation in a fixed cell, 5 runs (cell with vacuum): from 24 s (12 atoms, 72 k-points, 5 steps) to 1.8 min (20 atoms, 42 k-points, 5 steps) on 16 vCPUs, summing to 5.5 min.", "r²SCAN single point, 7 runs: from 23 s (12 atoms, 168 k-points, cell with vacuum) to 2.2 min (24 atoms, 70 k-points, cell with vacuum) on 16 vCPUs, summing to 6.2 min.", "r²SCAN single point, 2 runs (4 atoms): 1.8 min (2,016 k-points) and 2.0 min (1,980 k-points) on 4 vCPUs (Intel Xeon).", "Together these used 4.2 vCPU-hours.", "These runs were for 5 cuts of its faces together."]}}